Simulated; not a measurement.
{"material": "amorphous SiO₂/largely crystalline HfO₂ with an oxide layer of 75% Ra and 25% Dy", "family": "dipole layers between amorphous silica and largely crystalline hafnia", "design": {"dopant": "Ra", "codopant": "Dy", "share": 25}, "added_cations_1e14_per_cm2": {"Dy": 1.81, "Ra": 5.44}, "method": "Learned potentials made this structure. NEP89 quenched the two films, and PET-MAD relaxed them, and then, with every mass set to 25 u, melted the middle of the stack at 5000 K, held it at 3200 K for 4.5 ps, cooled it to 1400 K in 9 ps and then to 100 K, and relaxed it. r²SCAN in our DFT code at 500 eV (PAW, Γ point, dipole correction) then relaxed it for up to 12 steps, towards 0.12 eV/Å. Atoms tagged 0 stayed where the potentials put them, and those tagged 2 moved as one body. The undoped stacks' and crystalline oxides' values were calculated beforehand in our DFT code, with the same PAW files. A threshold shift is the vacuum step of a blank, which is the same stack with a layer of HfO₂, less this stack's. The learned potential is poor for open 4f shells, so it melted Y in place of Dy, and only the DFT relaxation tells the two apart. There Dy is trivalent, with its 4f electrons held in the core, so their levels are left out of the gap.", "check_against_measurements": "This method missed its check: for six elements, differences between mean shifts were 0.32 V off, where 0.25 was allowed and predicting no change gives 0.44. That supports a large change's direction, and not its size. The other quantities are unchecked. Measured with Dy alone, in other stacks: about −0.25 V from a 1 nm cap, of which an unknown share reached the interface (Van Elshocht et al., Journal of Vacuum Science and Technology B 27, 209, 2009). No measured shift was compared for Ra.", "limits": "There is no silicon channel, gate metal or fixed charge, and the layer was put at the interface by hand. The potentials have no explicit long-range electrostatics. PET-MAD's energies favour large dipoles more than r²SCAN's do, so it probably exaggerates differences between layers. The slab's free faces can set its gap. The melt's height is fixed by an assumed volume for each oxide, which the added thickness mostly repeats.", "note": "This is one small glass. Its step scatters from glass to glass by 0.6 to 1.2 V, depending on the layer, so only the mean of many is a prediction. A state's shares are as our DFT code divides it among the atoms, and another division would give other shares.", "caution": "Some of these results are doubtful; see the notes after them.", "zero_of_the_shifts": "The blank only adds HfO₂ to HfO₂, which should shift nothing, yet its vacuum step lies 0.26 ± 0.05 V from that of the stack with no layer, for an unknown cause. So the zero of these shifts is unsure by about that much, and those from the blank were mostly more negative than the measured ones.", "threshold_shift_of_all_cells_V": {"mean": -1.025, "standard_error": 0.08, "cells": 124, "mean_from_the_stack_with_no_layer": -0.768}, "r2SCAN": {"vacuum_step_hafnia_less_silica_eV": -2.138, "slab_gap_eV": 3.081, "highest_filled_state_shares": {"Si": 0.04, "O": 0.94, "Hf": 0.0, "Ra": 0.01, "Dy": 0.0}, "lowest_empty_state_shares": {"Si": 0.0, "O": 0.46, "Hf": 0.54, "Ra": 0.0, "Dy": 0.0}, "threshold_shift_V": 0.598, "largest_force_left_eV_per_angstrom": 0.115, "dopants": {"Dy": {"effective_coordination_number": 4.53, "oxygen_bond_angstrom": 2.222, "share_of_its_oxygens_on_Si": 0.56, "share_of_its_oxygens_on_Hf": 0.44}, "Ra": {"effective_coordination_number": 6.49, "oxygen_bond_angstrom": 2.821, "share_of_its_oxygens_on_Si": 0.39, "share_of_its_oxygens_on_Hf": 0.74}}, "Si_O_Si_bridges": 42, "oxygens_on_one_Si": 12, "O_O_bonds": 0}, "structure_from_the_learned_potentials": {"cell_angstrom": [10.5, 10.5, 30.0], "elements": "Si O Si O O O O Si Si Si O Si Si O O O O O Si O O O Si Si O O Si O O Si Si O Si O O O O O Si O O Si O O O O O Si Si O O O O Si Si O O O O O O Si Si O O O O Si O Si O O O Hf Hf O Hf Hf O Hf Hf O O O O O O O O O Hf Hf Hf O O O O O O O Hf Hf Hf Hf O O O O Hf O O O Hf O O Hf O O O O O Hf O O O O O Hf O O O O Hf O Hf Hf Hf Hf O O O O O Hf Ra O Dy Ra O Dy Ra O Ra O Ra O O Ra O O O", "tags": "11111001000011011001110101010110000100111000010100101100000111001011101122211121121121111122211112121112121211111212221211212212111211111211122111111111111111111", "positions_angstrom": [[6.386, 7.11, 9.563], [2.56, 8.877, 16.279], [2.654, 4.07, 11.862], [8.7, 2.563, 15.222], [7.377, 0.411, 9.897], [4.228, 0.771, 5.952], [3.615, 0.023, 8.306], [0.026, 5.175, 9.474], [8.544, 1.323, 6.068], [1.654, 8.799, 6.572], [7.317, 7.693, 6.049], [6.32, 3.353, 6.104], [8.552, 3.48, 10.369], [6.996, 3.042, 10.22], [10.498, 6.438, 8.493], [7.139, 6.78, 10.9], [9.05, 4.499, 9.266], [3.289, 8.769, 6.403], [4.272, 9.977, 6.921], [5.959, 8.76, 9.526], [3.648, 3.539, 17.563], [2.046, 2.91, 19.912], [1.027, 1.058, 5.783], [5.732, 2.656, 9.16], [3.034, 5.487, 7.969], [5.18, 1.235, 9.762], [7.544, 6.204, 6.692], [0.041, 5.714, 11.019], [8.376, 9.32, 7.932], [2.272, 1.063, 11.4], [4.657, 3.962, 13.942], [3.107, 3.1, 7.078], [0.102, 6.146, 6.913], [7.594, 2.522, 5.519], [7.888, 10.376, 5.652], [0.752, 0.996, 12.107], [9.104, 5.886, 6.385], [1.35, 9.315, 8.114], [10.259, 4.795, 12.345], [9.769, 10.365, 9.934], [1.128, 3.945, 12.394], [2.081, 4.222, 7.613], [1.308, 1.248, 7.389], [0.946, 4.78, 6.606], [2.177, 1.953, 5.005], [9.57, 2.247, 10.328], [8.712, 1.345, 7.712], [5.906, 10.234, 10.196], [7.343, 9.203, 6.652], [6.665, 4.953, 6.111], [3.037, 2.498, 11.666], [1.139, 9.95, 5.525], [3.063, 10.31, 11.87], [3.892, 5.268, 9.361], [8.544, 0.18, 8.836], [5.803, 9.532, 7.044], [6.145, 2.661, 7.582], [0.892, 7.412, 6.264], [7.179, 6.339, 8.27], [8.822, 4.021, 11.91], [1.142, 4.05, 8.993], [9.886, 0.911, 11.19], [2.012, 0.276, 8.5], [4.918, 3.121, 5.267], [2.88, 5.091, 10.629], [10.025, 1.533, 5.423], [1.801, 1.049, 9.858], [2.064, 10.3, 16.918], [4.681, 3.842, 9.37], [3.613, 2.255, 5.778], [4.864, 6.501, 9.53], [5.798, 10.214, 11.794], [2.083, 9.564, 23.146], [9.089, 7.893, 24.276], [0.35, 5.456, 22.668], [2.078, 5.484, 18.983], [9.136, 2.606, 22.186], [9.956, 4.07, 15.645], [9.098, 4.467, 23.174], [3.899, 4.092, 19.416], [5.512, 7.139, 20.208], [7.339, 6.648, 24.404], [6.416, 7.569, 18.306], [7.373, 1.259, 21.831], [5.587, 1.501, 23.85], [3.869, 5.91, 20.742], [8.427, 9.064, 19.816], [5.716, 9.17, 20.319], [7.819, 9.393, 16.829], [7.344, 6.287, 20.684], [3.83, 0.165, 23.683], [7.331, 0.165, 23.695], [5.586, 7.901, 24.27], [0.093, 3.597, 17.58], [5.354, 5.431, 18.805], [5.927, 7.999, 14.719], [3.832, 3.542, 21.676], [3.841, 9.087, 24.986], [2.783, 1.072, 16.251], [9.089, 1.497, 23.866], [7.348, 9.305, 14.961], [2.368, 3.135, 16.016], [4.0, 10.204, 19.747], [3.849, 5.46, 22.666], [1.477, 4.932, 15.778], [2.088, 1.501, 23.848], [5.097, 0.01, 18.174], [2.078, 6.994, 22.47], [7.493, 5.81, 17.898], [3.804, 0.865, 21.661], [2.342, 10.394, 18.556], [5.375, 2.621, 19.956], [2.058, 2.563, 22.081], [5.6, 4.473, 23.163], [0.451, 10.396, 16.576], [0.328, 0.163, 23.693], [5.58, 6.993, 22.464], [3.839, 6.646, 24.407], [3.529, 8.21, 19.663], [0.335, 9.083, 24.995], [6.577, 0.527, 14.386], [6.893, 9.608, 18.592], [7.328, 9.086, 24.995], [3.82, 2.783, 14.68], [2.098, 4.471, 23.165], [0.34, 6.642, 24.413], [7.33, 3.655, 21.542], [7.354, 5.457, 22.666], [0.383, 3.617, 21.722], [9.359, 2.814, 20.045], [7.665, 1.005, 18.592], [5.588, 9.566, 23.134], [7.398, 2.622, 19.601], [0.538, 8.29, 19.955], [0.508, 4.101, 19.421], [9.214, 7.39, 20.377], [5.604, 2.596, 22.128], [2.085, 7.896, 24.275], [5.278, 4.932, 15.063], [0.236, 5.847, 20.702], [0.333, 1.149, 21.887], [9.092, 6.99, 22.468], [9.083, 9.56, 23.149], [2.023, 7.048, 20.288], [0.01, 7.617, 16.187], [9.887, 5.319, 13.817], [9.961, 0.894, 14.539], [3.974, 10.084, 14.077], [8.412, 5.549, 16.169], [6.806, 1.516, 12.375], [10.301, 0.336, 19.243], [9.212, 9.164, 14.397], [7.151, 5.995, 13.243], [9.208, 6.372, 18.646], [4.148, 6.728, 16.507], [5.883, 3.316, 13.122], [3.602, 4.755, 12.995], [6.168, 2.34, 16.34], [0.747, 2.545, 14.974], [7.449, 3.856, 18.141], [8.855, 0.853, 12.446]]}, "structure_after_r2SCAN": {"cell_angstrom": [10.5, 10.5, 30.0], "elements": "Si O Si O O O O Si Si Si O Si Si O O O O O Si O O O Si Si O O Si O O Si Si O Si O O O O O Si O O Si O O O O O Si Si O O O O Si Si O O O O O O Si Si O O O O Si O Si O O O Hf Hf O Hf Hf O Hf Hf O O O O O O O O O Hf Hf Hf O O O O O O O Hf Hf Hf Hf O O O O Hf O O O Hf O O Hf O O O O O Hf O O O O O Hf O O O O Hf O Hf Hf Hf Hf O O O O O Hf Ra O Dy Ra O Dy Ra O Ra O Ra O O Ra O O O", "tags": "11111001000011011001110101010110000100111000010100101100000111001011101122211121121121111122211112121112121211111212221211212212111211111211122111111111111111111", "positions_angstrom": [[6.392, 7.111, 9.568], [2.538, 8.695, 16.24], [2.709, 4.032, 11.864], [8.762, 2.444, 15.214], [7.386, 0.387, 9.908], [4.228, 0.771, 5.952], [3.615, 0.023, 8.306], [0.032, 5.177, 9.482], [8.544, 1.323, 6.068], [1.654, 8.799, 6.572], [7.317, 7.693, 6.049], [6.32, 3.353, 6.104], [8.56, 3.473, 10.385], [7.011, 3.038, 10.204], [10.498, 6.438, 8.493], [7.159, 6.793, 10.895], [9.063, 4.494, 9.28], [3.289, 8.769, 6.403], [4.272, 9.977, 6.921], [5.951, 8.758, 9.502], [3.656, 3.348, 17.578], [2.018, 2.739, 19.94], [1.027, 1.058, 5.783], [5.746, 2.658, 9.165], [3.034, 5.487, 7.969], [5.198, 1.227, 9.725], [7.544, 6.204, 6.692], [0.081, 5.713, 11.026], [8.376, 9.32, 7.932], [2.27, 1.046, 11.391], [4.742, 3.875, 13.944], [3.107, 3.1, 7.078], [0.102, 6.146, 6.913], [7.594, 2.522, 5.519], [7.888, 10.376, 5.652], [0.748, 1.006, 12.099], [9.104, 5.886, 6.385], [1.35, 9.315, 8.114], [10.308, 4.767, 12.337], [9.781, 10.36, 9.913], [1.172, 3.913, 12.37], [2.081, 4.222, 7.613], [1.308, 1.248, 7.389], [0.946, 4.78, 6.606], [2.177, 1.953, 5.005], [9.566, 2.233, 10.331], [8.712, 1.345, 7.712], [5.9, 10.229, 10.177], [7.343, 9.203, 6.652], [6.665, 4.953, 6.111], [3.07, 2.462, 11.633], [1.139, 9.95, 5.525], [3.009, 10.258, 11.83], [3.905, 5.266, 9.359], [8.544, 0.18, 8.836], [5.803, 9.532, 7.044], [6.145, 2.661, 7.582], [0.892, 7.412, 6.264], [7.179, 6.339, 8.27], [8.864, 4.016, 11.914], [1.15, 4.054, 8.993], [9.888, 0.892, 11.18], [2.012, 0.276, 8.5], [4.918, 3.121, 5.267], [2.919, 5.078, 10.646], [10.025, 1.533, 5.423], [1.795, 1.063, 9.846], [2.083, 10.134, 16.85], [4.688, 3.84, 9.356], [3.613, 2.255, 5.778], [4.874, 6.499, 9.519], [5.748, 10.193, 11.766], [2.07, 9.4, 23.176], [9.076, 7.729, 24.307], [0.337, 5.292, 22.698], [2.083, 5.31, 19.013], [9.128, 2.43, 22.21], [10.037, 3.938, 15.628], [9.086, 4.303, 23.204], [3.888, 3.924, 19.411], [5.498, 6.968, 20.187], [7.327, 6.484, 24.434], [6.443, 7.434, 18.338], [7.352, 1.088, 21.901], [5.574, 1.337, 23.881], [3.852, 5.744, 20.787], [8.401, 8.934, 19.887], [5.664, 8.999, 20.345], [7.78, 9.351, 16.878], [7.323, 6.119, 20.747], [3.817, 0.001, 23.714], [7.318, 0.001, 23.725], [5.574, 7.737, 24.3], [0.046, 3.47, 17.603], [5.284, 5.306, 18.812], [5.996, 7.883, 14.769], [3.817, 3.36, 21.738], [3.829, 8.923, 25.017], [2.877, 0.866, 16.178], [9.077, 1.333, 23.897], [7.348, 9.233, 14.996], [2.472, 2.917, 15.946], [3.962, 10.031, 19.744], [3.837, 5.296, 22.697], [1.586, 4.743, 15.826], [2.076, 1.337, 23.879], [5.109, -0.064, 18.258], [2.065, 6.83, 22.5], [7.521, 5.717, 17.785], [3.767, 0.67, 21.683], [2.348, 10.225, 18.498], [5.389, 2.524, 19.994], [2.046, 2.382, 22.097], [5.587, 4.31, 23.194], [0.481, 10.29, 16.503], [0.316, -0.001, 23.724], [5.567, 6.829, 22.494], [3.826, 6.482, 24.437], [3.498, 8.021, 19.646], [0.322, 8.919, 25.025], [6.55, 0.422, 14.374], [6.89, 9.496, 18.658], [7.316, 8.922, 25.025], [3.915, 2.643, 14.614], [2.086, 4.307, 23.195], [0.327, 6.478, 24.444], [7.33, 3.486, 21.58], [7.342, 5.293, 22.696], [0.372, 3.438, 21.802], [9.356, 2.692, 20.083], [7.633, 0.912, 18.685], [5.576, 9.402, 23.165], [7.405, 2.584, 19.579], [0.528, 8.155, 20.108], [0.497, 3.946, 19.42], [9.195, 7.255, 20.396], [5.606, 2.431, 22.148], [2.073, 7.732, 24.305], [5.321, 4.792, 15.127], [0.219, 5.661, 20.728], [0.313, 0.962, 21.919], [9.08, 6.826, 22.499], [9.07, 9.396, 23.179], [2.008, 6.882, 20.315], [0.028, 7.505, 15.968], [9.989, 5.272, 13.828], [9.986, 0.793, 14.492], [3.996, 9.713, 13.986], [8.53, 5.485, 16.127], [6.802, 1.432, 12.435], [10.304, 0.218, 19.196], [9.178, 9.076, 14.364], [7.194, 5.931, 13.27], [9.178, 6.241, 18.668], [3.936, 6.433, 16.587], [5.971, 3.304, 13.082], [3.667, 4.679, 13.014], [6.101, 2.103, 16.379], [0.808, 2.416, 14.956], [7.428, 3.78, 18.093], [8.859, 0.787, 12.433]]}, "notes_on_the_results": {"known_limit": "Where our DFT code holds a lanthanide's 4f shell in the core, it uses pslibrary's PAW files with an added f projector. That projector was set by agreement with VASP, so a repeat in VASP isn't wholly independent. "}, "run_times": ["melt and quench of 2 cells with the learned potential PET-MAD, 64 runs (161 atoms): 2,037 to 5,938 s each on 4 vCPUs (AMD EPYC, Intel Xeon).", "r²SCAN relaxation in our DFT code, 127 runs (161 atoms): 320 to 2,757 s each on 16 vCPUs (AMD EPYC, Intel Xeon).", "HSE06 single point in our DFT code, 4 runs (161 atoms): 553 to 1,303 s each on 16 vCPUs (AMD EPYC, Intel Xeon)."]}